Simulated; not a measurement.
{"material": "amorphous SiO₂/largely crystalline HfO₂ with an oxide layer of 50% Cs and 50% Tl", "family": "dipole layers between amorphous silica and largely crystalline hafnia", "design": {"dopant": "Tl", "codopant": "Cs", "share": 50}, "added_cations_1e14_per_cm2": {"Cs": 3.63, "Tl": 3.63}, "method": "Learned potentials made this structure. NEP89 quenched the two films, and PET-MAD relaxed them, and then, with every mass set to 25 u, melted the middle of the stack at 5000 K, held it at 3200 K for 4.5 ps, cooled it to 1400 K in 9 ps and then to 100 K, and relaxed it. r²SCAN at 500 eV (PAW, Γ point, dipole correction) then relaxed it for up to 12 steps, towards 0.12 eV/Å. Atoms tagged 0 stayed where the potentials put them, and those tagged 2 moved as one body. The undoped stacks' and crystalline oxides' values were calculated beforehand in the DFT code, with the same PAW files. A threshold shift is the vacuum step of a blank, which is the same stack with a layer of HfO₂, less this stack's.", "check_against_measurements": "This method missed its check: for six elements, differences between mean shifts were 0.32 V off, where 0.25 was allowed and predicting no change gives 0.44. That supports a large change's direction, and not its size. The other quantities are unchecked. No measured shift was compared for Cs. No measured shift was compared for Tl.", "limits": "There is no silicon channel, gate metal or fixed charge, and the layer was put at the interface by hand. The potentials have no explicit long-range electrostatics. PET-MAD's energies favour large dipoles more than r²SCAN's do, so it probably exaggerates differences between layers. The slab's free faces can set its gap. The melt's height is fixed by an assumed volume for each oxide, which the added thickness mostly repeats.", "note": "This is one small glass. Its step scatters from glass to glass by 0.6 to 1.2 V, depending on the layer, so only the mean of many is a prediction. A state's shares are as the DFT code divides it among the atoms, and another division would give other shares.", "zero_of_the_shifts": "The blank only adds HfO₂ to HfO₂, which should shift nothing, yet its vacuum step lies 0.26 ± 0.05 V from that of the stack with no layer, for an unknown cause. So the zero of these shifts is unsure by about that much, and those from the blank were mostly more negative than the measured ones.", "threshold_shift_of_all_cells_V": {"mean": -1.722, "standard_error": 0.103, "cells": 122, "mean_from_the_stack_with_no_layer": -1.457}, "r2SCAN": {"vacuum_step_hafnia_less_silica_eV": -1.107, "slab_gap_eV": 2.189, "highest_filled_state_shares": {"Si": 0.06, "O": 0.94, "Hf": 0.0, "Tl": 0.0, "Cs": 0.0}, "lowest_empty_state_shares": {"Si": 0.01, "O": 0.31, "Hf": 0.09, "Tl": 0.5, "Cs": 0.09}, "threshold_shift_V": -0.914, "largest_force_left_eV_per_angstrom": 0.416, "dopants": {"Cs": {"effective_coordination_number": 6.15, "oxygen_bond_angstrom": 3.07, "share_of_its_oxygens_on_Si": 0.69, "share_of_its_oxygens_on_Hf": 0.31}, "Tl": {"effective_coordination_number": 2.35, "oxygen_bond_angstrom": 2.468, "share_of_its_oxygens_on_Si": 0.56, "share_of_its_oxygens_on_Hf": 0.44}}, "Si_O_Si_bridges": 46, "oxygens_on_one_Si": 4, "O_O_bonds": 0}, "structure_from_the_learned_potentials": {"cell_angstrom": [10.5, 10.5, 30.0], "elements": "Si O Si O Si O Si Si O O O Si O Si O O O Si O O O O Si O Si O O O O Si O O O O O O Si Si Si Si Si O O O O O Si O O O O O O O O O Si O O O Si Si O O O Si O Si O O Si Si O O Hf Hf O O Hf O Hf O O O O Hf Hf O Hf O Hf O O Hf O O O O O Hf O Hf O O O O Hf O O O O Hf O O Hf O O Hf Hf O O Hf O Hf Hf O Hf O O O Hf O O O Hf O O O O O O Hf Hf O Tl Tl O Cs Cs Cs O Tl O Tl Cs O", "tags": "010100001111110111111101100110010010111010000111100000100001010011010010121221122121122112221112211121211111221211112211122212121221221222121222111111111111", "positions_angstrom": [[3.743, 9.258, 7.391], [4.774, 4.052, 11.158], [0.996, 9.025, 6.549], [4.146, 1.536, 10.964], [5.669, 6.847, 7.557], [3.729, 0.395, 7.604], [1.188, 6.043, 6.23], [9.689, 3.949, 5.998], [8.602, 9.391, 12.866], [2.105, 8.261, 12.495], [8.89, 4.219, 12.707], [8.681, 0.337, 9.051], [1.214, 7.459, 10.184], [1.301, 4.14, 11.054], [6.398, 7.084, 8.982], [7.861, 6.662, 13.177], [4.281, 2.658, 13.337], [7.612, 5.161, 12.464], [0.127, 4.548, 10.05], [8.428, 9.356, 8.686], [1.66, 5.543, 11.891], [0.706, 3.082, 12.129], [3.985, 4.706, 6.351], [9.137, 1.602, 13.098], [4.307, 1.203, 12.561], [5.349, 4.508, 5.425], [6.988, 3.467, 7.259], [9.014, 0.526, 10.708], [5.656, 0.481, 12.972], [10.188, 5.199, 8.664], [9.614, 4.097, 7.626], [0.438, 10.355, 12.592], [8.946, 6.193, 8.948], [3.477, 3.138, 6.59], [3.917, 5.228, 13.641], [4.702, 2.614, 8.671], [4.751, 4.174, 12.817], [8.691, 7.831, 12.352], [4.064, 2.956, 10.166], [4.295, 1.884, 7.287], [9.952, 3.072, 13.212], [2.595, 9.152, 6.241], [4.532, 5.652, 7.601], [8.241, 4.316, 5.293], [0.747, 9.041, 8.16], [2.507, 3.491, 10.182], [1.198, 7.1, 11.755], [8.08, 7.847, 10.869], [10.22, 7.286, 12.39], [8.18, 1.117, 6.255], [0.695, 7.567, 5.882], [9.844, 1.242, 8.264], [0.072, 10.287, 6.061], [0.232, 5.026, 5.412], [1.892, 9.968, 10.493], [2.716, 5.594, 5.826], [6.854, 4.629, 6.108], [5.634, 1.477, 6.474], [7.288, 1.22, 8.666], [6.365, 4.397, 13.18], [9.772, 1.103, 6.613], [9.397, 0.23, 12.228], [5.046, 8.304, 7.054], [3.22, 8.6, 8.784], [7.348, 5.42, 10.89], [7.706, 6.639, 9.84], [6.85, 6.189, 6.617], [1.723, 8.778, 9.39], [0.929, 5.877, 7.841], [10.278, 2.436, 5.814], [1.888, 9.863, 12.11], [7.044, 1.832, 7.169], [6.623, 2.945, 18.96], [3.05, 3.051, 22.694], [5.503, 1.258, 19.474], [1.801, 6.542, 24.281], [5.904, 4.797, 24.704], [1.673, 4.764, 20.933], [2.765, 10.045, 20.521], [0.655, 4.793, 24.707], [1.802, 3.045, 24.281], [1.675, 1.321, 20.886], [8.299, 3.044, 22.695], [6.904, 8.298, 20.863], [1.417, 10.221, 18.943], [9.713, 8.293, 23.176], [7.051, 3.045, 24.281], [1.413, 6.373, 18.989], [2.82, 3.046, 20.574], [0.657, 8.293, 24.701], [4.464, 8.297, 23.176], [5.578, 10.046, 22.891], [4.205, 4.764, 20.901], [5.436, 4.849, 19.156], [6.652, 10.024, 18.973], [0.656, 1.295, 24.704], [8.298, 6.548, 22.694], [9.41, 10.172, 19.024], [4.132, 2.885, 19.021], [5.455, 8.309, 19.482], [3.098, 4.798, 24.653], [8.065, 6.57, 20.522], [0.327, 6.541, 22.891], [4.217, 1.291, 21.043], [4.2, 8.322, 21.06], [1.72, 8.301, 20.601], [8.109, 10.009, 20.55], [9.423, 8.294, 20.936], [0.329, 3.045, 22.89], [3.048, 10.044, 22.693], [9.457, 1.306, 21.049], [9.714, 4.793, 23.178], [1.401, 3.067, 18.996], [5.152, 4.713, 17.139], [0.227, 8.241, 19.032], [9.408, 6.403, 19.028], [8.348, 1.298, 24.652], [1.8, 10.043, 24.278], [0.241, 4.778, 19.522], [4.179, 10.039, 19.036], [4.17, 6.662, 19.061], [9.714, 1.296, 23.177], [5.906, 1.295, 24.706], [7.05, 6.546, 24.28], [8.014, 3.057, 20.533], [3.098, 8.295, 24.651], [2.786, 6.544, 20.532], [3.098, 1.297, 24.646], [6.652, 6.664, 18.902], [8.345, 4.796, 24.649], [4.464, 4.796, 23.177], [9.438, 4.782, 21.071], [8.349, 8.296, 24.653], [8.298, 10.047, 22.695], [0.219, 1.313, 19.472], [5.578, 3.046, 22.892], [3.049, 6.546, 22.694], [5.907, 8.298, 24.704], [6.946, 1.269, 20.862], [0.325, 10.044, 22.891], [9.418, 3.07, 19.056], [4.466, 1.295, 23.175], [7.052, 10.046, 24.282], [5.577, 6.547, 22.89], [4.739, 6.491, 15.759], [6.756, 1.764, 14.521], [10.456, 3.393, 14.673], [8.307, 4.641, 16.604], [2.352, 9.731, 16.161], [8.224, 9.193, 16.404], [0.197, 8.316, 17.151], [1.576, 5.21, 14.809], [3.002, 0.241, 12.881], [3.415, 3.128, 16.752], [5.798, 9.67, 10.257], [6.95, 4.817, 20.63]]}, "structure_after_r2SCAN": {"cell_angstrom": [10.5, 10.5, 30.0], "elements": "Si O Si O Si O Si Si O O O Si O Si O O O Si O O O O Si O Si O O O O Si O O O O O O Si Si Si Si Si O O O O O Si O O O O O O O O O Si O O O Si Si O O O Si O Si O O Si Si O O Hf Hf O O Hf O Hf O O O O Hf Hf O Hf O Hf O O Hf O O O O O Hf O Hf O O O O Hf O O O O Hf O O Hf O O Hf Hf O O Hf O Hf Hf O Hf O O O Hf O O O Hf O O O O O O Hf Hf O Tl Tl O Cs Cs Cs O Tl O Tl Cs O", "tags": "010100001111110111111101100110010010111010000111100000100001010011010010121221122121122112221112211121211111221211112211122212121221221222121222111111111111", "positions_angstrom": [[3.743, 9.258, 7.391], [4.838, 4.005, 11.078], [0.996, 9.025, 6.549], [4.192, 1.477, 10.942], [5.669, 6.847, 7.557], [3.729, 0.395, 7.604], [1.188, 6.043, 6.23], [9.689, 3.949, 5.998], [8.586, 9.376, 12.834], [2.09, 8.266, 12.482], [8.952, 4.254, 12.652], [8.679, 0.329, 9.041], [1.229, 7.452, 10.173], [1.303, 4.121, 11.081], [6.398, 7.084, 8.982], [7.852, 6.646, 13.117], [4.337, 2.63, 13.266], [7.644, 5.134, 12.393], [0.148, 4.526, 10.036], [8.419, 9.361, 8.637], [1.682, 5.534, 11.853], [0.708, 3.07, 12.168], [3.985, 4.706, 6.351], [9.119, 1.61, 13.063], [4.314, 1.15, 12.543], [5.349, 4.508, 5.425], [6.988, 3.467, 7.259], [9.001, 0.503, 10.686], [5.59, 0.352, 13.029], [10.188, 5.199, 8.664], [9.614, 4.097, 7.626], [0.407, 10.337, 12.578], [8.946, 6.193, 8.948], [3.477, 3.138, 6.59], [4.004, 5.251, 13.455], [4.702, 2.614, 8.671], [4.814, 4.134, 12.723], [8.703, 7.819, 12.312], [4.066, 2.906, 10.164], [4.295, 1.884, 7.287], [9.945, 3.075, 13.237], [2.595, 9.152, 6.241], [4.532, 5.652, 7.601], [8.241, 4.316, 5.293], [0.747, 9.041, 8.16], [2.511, 3.429, 10.231], [1.213, 7.073, 11.744], [8.096, 7.849, 10.832], [10.223, 7.276, 12.354], [8.18, 1.117, 6.255], [0.695, 7.567, 5.882], [9.844, 1.242, 8.264], [0.072, 10.287, 6.061], [0.232, 5.026, 5.412], [1.867, 9.973, 10.475], [2.716, 5.594, 5.826], [6.854, 4.629, 6.108], [5.634, 1.477, 6.474], [7.288, 1.22, 8.666], [6.428, 4.32, 13.088], [9.772, 1.103, 6.613], [9.374, 0.236, 12.215], [5.046, 8.304, 7.054], [3.22, 8.6, 8.784], [7.344, 5.407, 10.836], [7.708, 6.642, 9.823], [6.85, 6.189, 6.617], [1.722, 8.771, 9.389], [0.929, 5.877, 7.841], [10.278, 2.436, 5.814], [1.858, 9.864, 12.087], [7.044, 1.832, 7.169], [6.122, 1.706, 18.3], [2.501, 1.825, 22.022], [4.969, 0.059, 18.813], [1.252, 5.317, 23.609], [5.355, 3.572, 24.033], [1.131, 3.543, 20.253], [2.251, 8.813, 19.86], [0.105, 3.568, 24.035], [1.252, 1.82, 23.609], [1.145, 0.088, 20.238], [7.75, 1.819, 22.023], [6.359, 7.108, 20.212], [0.881, 8.981, 18.296], [9.164, 7.068, 22.505], [6.502, 1.82, 23.609], [0.932, 5.096, 18.243], [2.316, 1.828, 19.888], [0.108, 7.068, 24.029], [3.914, 7.072, 22.504], [5.029, 8.821, 22.219], [3.664, 3.542, 20.24], [4.953, 3.591, 18.479], [6.133, 8.829, 18.294], [0.107, 0.07, 24.032], [7.749, 5.323, 22.022], [8.898, 8.906, 18.363], [3.635, 1.717, 18.326], [4.943, 7.089, 18.793], [2.548, 3.573, 23.981], [7.524, 5.356, 19.883], [-0.222, 5.316, 22.219], [3.665, 0.072, 20.355], [3.646, 7.105, 20.37], [1.177, 7.043, 19.895], [7.553, 8.803, 19.893], [8.893, 7.1, 20.271], [-0.22, 1.82, 22.218], [2.498, 8.819, 22.021], [8.904, 0.063, 20.373], [9.165, 3.568, 22.506], [0.891, 1.81, 18.351], [4.838, 3.694, 16.466], [-0.328, 7.065, 18.462], [8.938, 5.228, 18.451], [7.799, 0.073, 23.98], [1.251, 8.818, 23.606], [-0.29, 3.519, 18.852], [3.642, 8.834, 18.359], [3.669, 5.414, 18.412], [9.165, 0.07, 22.505], [5.356, 0.07, 24.034], [6.5, 5.321, 23.608], [7.491, 1.833, 19.868], [2.549, 7.07, 23.979], [2.282, 5.288, 19.856], [2.549, 0.072, 23.974], [6.177, 5.478, 18.284], [7.796, 3.571, 23.977], [3.914, 3.571, 22.506], [8.894, 3.541, 20.396], [7.8, 7.07, 23.981], [7.749, 8.822, 22.023], [-0.292, 0.103, 18.847], [5.028, 1.82, 22.22], [2.499, 5.32, 22.022], [5.357, 7.073, 24.032], [6.392, 0.047, 20.21], [-0.224, 8.819, 22.219], [8.912, 1.82, 18.418], [3.917, 0.07, 22.503], [6.503, 8.82, 23.61], [5.028, 5.322, 22.218], [4.406, 5.874, 15.58], [6.7, 1.643, 14.672], [10.3, 3.357, 14.747], [7.907, 4.788, 15.896], [1.968, 9.059, 15.692], [7.733, 8.61, 15.779], [-0.332, 6.974, 16.486], [1.146, 5.324, 15.703], [2.951, 0.268, 12.85], [2.932, 2.427, 15.868], [5.835, 9.653, 10.265], [6.419, 3.592, 19.961]]}, "run_times": ["melt and quench of 2 cells with the learned potential PET-MAD, 64 runs (156 atoms): 1,880 to 4,487 s each on 4 vCPUs (AMD EPYC, Intel Xeon).", "r²SCAN relaxation, 124 runs (156 atoms): 123 to 1,184 s each on 16 vCPUs (AMD EPYC, Intel Xeon).", "HSE06 single point, 4 runs (156 atoms): 455 to 1,571 s each on 16 vCPUs (AMD EPYC, Intel Xeon)."]}